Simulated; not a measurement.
{"material": "amorphous SiO₂/largely crystalline HfO₂ with an oxide layer of 75% Yb and 25% Sr", "family": "dipole layers between amorphous silica and largely crystalline hafnia", "design": {"dopant": "Yb", "codopant": "Sr", "share": 25}, "added_cations_1e14_per_cm2": {"Sr": 1.81, "Yb": 5.44}, "method": "Learned potentials made this structure. NEP89 quenched the two films, and PET-MAD relaxed them, and then, with every mass set to 25 u, melted the middle of the stack at 5000 K, held it at 3200 K for 4.5 ps, cooled it to 1400 K in 9 ps and then to 100 K, and relaxed it. r²SCAN in VASP at 420 eV (PAW, Γ point, dipole correction) then relaxed it for up to 12 steps, towards 0.12 eV/Å. Atoms tagged 0 stayed where the potentials put them, and those tagged 2 moved as one body. A threshold shift is the vacuum step of a blank, which is the same stack with a layer of HfO₂, less this stack's. The learned potential is poor for open 4f shells, so it melted Lu in place of Yb, and only the DFT relaxation tells the two apart. There Yb is trivalent, with its 4f electrons held in the core, so their levels are left out of the gap. Our DFT code has no PAW file of Eu, Gd or Yb with 4f in the core, so VASP calculated these cells. The undoped ones are our DFT code's.", "check_against_measurements": "This method missed its check: for six elements, differences between mean shifts were 0.32 V off, where 0.25 was allowed and predicting no change gives 0.44. That supports a large change's direction, and not its size. The other quantities are unchecked. Measured with Sr alone, in other stacks: the most negative of five caps of unknown dose (Kirsch et al., Applied Physics Letters, 2008), whose shifts were 0.25 to 0.6 V in size (Sivasubramani et al., VLSI Symposium 2007). No measured shift was compared for Yb.", "limits": "There is no silicon channel, gate metal or fixed charge, and the layer was put at the interface by hand. The potentials have no explicit long-range electrostatics. PET-MAD's energies favour large dipoles more than r²SCAN's do, so it probably exaggerates differences between layers. The slab's free faces can set its gap. The melt's height is fixed by an assumed volume for each oxide, which the added thickness mostly repeats.", "note": "This is one small glass. Its step scatters from glass to glass by 0.6 to 1.2 V, depending on the layer, so only the mean of many is a prediction. A state's shares are of its weight inside VASP's PAW spheres, and another division would give other shares.", "zero_of_the_shifts": "The blank only adds HfO₂ to HfO₂, which should shift nothing, yet its vacuum step lies 0.26 ± 0.05 V from that of the stack with no layer, for an unknown cause. So the zero of these shifts is unsure by about that much, and those from the blank were mostly more negative than the measured ones.", "threshold_shift_of_all_cells_V": {"mean": -0.468, "standard_error": 0.078, "cells": 127, "mean_from_the_stack_with_no_layer": -0.205}, "r2SCAN": {"vacuum_step_hafnia_less_silica_eV": -1.466, "slab_gap_eV": 4.191, "highest_filled_state_shares": {"Si": 0.0, "O": 0.92, "Hf": 0.05, "Yb": 0.03, "Sr": 0.0}, "lowest_empty_state_shares": {"Si": 0.0, "O": 0.15, "Hf": 0.84, "Yb": 0.01, "Sr": 0.0}, "threshold_shift_V": 0.225, "largest_force_left_eV_per_angstrom": 0.16, "dopants": {"Sr": {"effective_coordination_number": 6.71, "oxygen_bond_angstrom": 2.627, "share_of_its_oxygens_on_Si": 0.79, "share_of_its_oxygens_on_Hf": 0.43}, "Yb": {"effective_coordination_number": 4.79, "oxygen_bond_angstrom": 2.187, "share_of_its_oxygens_on_Si": 0.56, "share_of_its_oxygens_on_Hf": 0.56}}, "Si_O_Si_bridges": 38, "oxygens_on_one_Si": 20, "O_O_bonds": 0}, "structure_from_the_learned_potentials": {"cell_angstrom": [10.5, 10.5, 29.0], "elements": "Si Si O O O O Si Si O Si Si Si O O Si O O O O O Si Si Si O Si Si O O Si Si O Si O O O O O Si Si O O O O O O O O O O O Si O Si O O O Si O O O Si O O O O O O O O Si Si O O O O O Hf Hf Hf O O O Hf O O O O O Hf O Hf O Hf O O O O Hf O O Hf O Hf Hf Hf O O Hf Hf O Hf O O O O O Hf O O O O O Hf Hf Hf O Hf O Hf O O O O O O Hf O O O O O Hf O Hf Yb O O O O O Yb O Sr Sr Yb Yb O O O O Yb O Yb", "tags": "1110111010001000001010101001111100010000111001100100101001011110011001011121111112121222212121211222122211121122221211122121211222111122222211211111111111111111111", "positions_angstrom": [[1.288, 2.398, 17.562], [8.225, 1.106, 9.21], [1.762, 5.588, 9.435], [2.651, 1.291, 7.18], [2.931, 10.064, 13.932], [6.533, 4.421, 11.339], [1.888, 9.494, 15.023], [8.625, 1.405, 6.071], [2.308, 2.287, 16.258], [2.862, 2.906, 7.111], [1.826, 6.92, 8.464], [10.411, 3.842, 6.021], [3.675, 6.073, 12.628], [6.499, 3.457, 7.344], [7.624, 4.631, 7.388], [4.256, 3.054, 6.189], [7.015, 5.874, 6.564], [8.949, 10.359, 5.648], [2.654, 9.452, 16.465], [7.37, 8.236, 5.523], [0.585, 1.39, 10.499], [3.783, 0.12, 7.218], [2.096, 4.015, 9.717], [3.461, 9.398, 6.187], [7.427, 10.288, 13.351], [7.291, 8.768, 8.729], [8.755, 1.414, 7.714], [7.569, 9.62, 16.653], [6.958, 2.333, 14.537], [7.772, 4.09, 10.384], [0.707, 1.363, 12.117], [2.435, 5.052, 12.42], [2.096, 7.242, 5.318], [6.136, 8.044, 7.839], [7.091, 1.838, 5.585], [2.115, 4.2, 13.782], [9.135, 4.276, 6.934], [0.604, 6.722, 5.805], [6.324, 7.329, 6.375], [3.176, 3.6, 8.569], [5.956, 9.751, 13.636], [7.981, 9.438, 12.034], [9.136, 4.551, 11.306], [7.843, 4.937, 8.952], [9.776, 2.42, 5.439], [7.489, 7.897, 10.067], [1.664, 8.288, 9.306], [1.421, 3.504, 6.604], [3.222, 7.095, 7.64], [0.944, 5.84, 12.224], [3.409, 7.758, 6.162], [8.639, 8.682, 7.77], [9.788, 5.606, 12.372], [4.869, 7.239, 5.654], [3.363, 9.071, 11.165], [10.0, 7.893, 5.54], [8.78, 8.806, 6.121], [1.641, 0.277, 9.973], [7.026, 10.352, 8.977], [6.403, 7.233, 12.449], [7.67, 7.851, 11.667], [4.717, 4.72, 14.984], [7.723, 2.481, 9.943], [5.224, 0.85, 6.993], [3.758, 9.966, 8.679], [5.449, 1.975, 14.973], [2.737, 4.012, 11.211], [0.204, 5.249, 5.184], [0.657, 6.54, 7.422], [2.666, 9.521, 9.814], [5.748, 2.313, 6.472], [9.597, 0.758, 10.074], [0.966, 7.726, 18.149], [6.256, 2.46, 20.076], [7.865, 2.483, 23.81], [10.228, 9.958, 17.742], [6.978, 5.853, 18.113], [1.506, 5.71, 18.171], [1.787, 9.589, 18.231], [6.055, 9.514, 20.04], [0.65, 6.042, 20.066], [2.615, 5.987, 23.804], [4.626, 7.748, 19.729], [10.307, 2.486, 23.753], [6.757, 6.226, 16.251], [7.867, 5.981, 23.805], [2.608, 9.486, 23.808], [10.26, 7.738, 21.796], [9.011, 7.734, 23.383], [4.498, 7.739, 14.924], [6.424, 9.482, 22.283], [9.342, 2.417, 19.956], [9.012, 0.732, 23.385], [7.362, 1.424, 13.237], [7.538, 4.229, 21.994], [1.22, 8.087, 14.53], [8.698, 10.056, 14.35], [3.759, 0.734, 23.383], [5.011, 0.733, 21.798], [7.54, 0.73, 21.997], [4.712, 6.28, 16.138], [5.011, 7.732, 21.796], [3.759, 7.735, 23.38], [3.761, 4.235, 23.385], [9.935, 0.531, 19.612], [3.559, 9.529, 19.278], [0.099, 5.223, 16.574], [1.175, 5.987, 22.277], [9.156, 3.965, 15.638], [8.827, 9.388, 20.068], [6.425, 5.981, 22.282], [7.539, 7.734, 21.995], [5.011, 4.233, 21.8], [10.262, 0.734, 21.797], [0.879, 9.454, 20.153], [10.308, 5.986, 23.75], [10.138, 7.756, 19.723], [5.035, 1.342, 17.745], [3.524, 2.374, 20.029], [2.289, 7.738, 21.989], [2.29, 0.737, 21.992], [5.696, 7.784, 18.04], [6.424, 2.48, 22.283], [7.446, 9.124, 18.563], [1.172, 9.487, 22.278], [8.145, 0.702, 18.432], [4.667, 0.916, 19.638], [10.303, 9.487, 23.752], [1.176, 2.486, 22.28], [2.614, 2.486, 23.809], [8.11, 4.232, 17.733], [5.999, 6.034, 20.064], [8.408, 7.264, 18.688], [1.413, 1.126, 18.637], [5.05, 9.482, 23.751], [9.012, 4.231, 23.38], [5.056, 2.482, 23.757], [5.057, 5.986, 23.756], [7.86, 9.483, 23.816], [2.29, 4.236, 21.994], [7.339, 3.906, 14.342], [7.815, 2.587, 18.841], [10.262, 4.232, 21.795], [9.174, 0.337, 16.2], [1.211, 5.967, 14.914], [5.175, 4.6, 17.818], [9.107, 7.104, 12.044], [3.303, 6.273, 19.311], [9.669, 5.392, 13.997], [7.943, 2.011, 15.856], [4.349, 8.472, 12.923], [10.178, 2.804, 14.556], [5.13, 10.016, 15.902], [0.009, 9.42, 12.651], [1.45, 2.03, 14.048], [4.377, 3.018, 16.431], [0.911, 2.86, 9.802], [10.201, 2.32, 17.126], [0.646, 0.106, 15.089], [1.815, 3.732, 18.355], [5.807, 5.238, 13.102], [2.688, 6.019, 16.552], [4.272, 4.322, 19.781]]}, "structure_after_r2SCAN": {"cell_angstrom": [10.5, 10.5, 29.0], "elements": "Si Si O O O O Si Si O Si Si Si O O Si O O O O O Si Si Si O Si Si O O Si Si O Si O O O O O Si Si O O O O O O O O O O O Si O Si O O O Si O O O Si O O O O O O O O Si Si O O O O O Hf Hf Hf O O O Hf O O O O O Hf O Hf O Hf O O O O Hf O O Hf O Hf Hf Hf O O Hf Hf O Hf O O O O O Hf O O O O O Hf Hf Hf O Hf O Hf O O O O O O Hf O O O O O Hf O Hf Yb O O O O O Yb O Sr Sr Yb Yb O O O O Yb O Yb", "tags": "1110111010001000001010101001111100010000111001100100101001011110011001011121111112121222212121211222122211121122221211122121211222111122222211211111111111111111111", "positions_angstrom": [[1.092, 2.511, 17.389], [8.178, 1.115, 9.195], [1.78, 5.61, 9.44], [2.651, 1.291, 7.18], [2.861, 10.144, 13.799], [6.426, 4.444, 11.266], [1.756, 9.583, 14.83], [8.625, 1.405, 6.071], [2.149, 2.346, 16.12], [2.862, 2.906, 7.111], [1.826, 6.92, 8.464], [10.411, 3.842, 6.021], [3.536, 6.14, 12.501], [6.499, 3.457, 7.344], [7.624, 4.631, 7.388], [4.256, 3.054, 6.189], [7.015, 5.874, 6.564], [8.949, 10.359, 5.648], [2.47, 9.545, 16.297], [7.37, 8.236, 5.523], [0.539, 1.445, 10.386], [3.783, 0.12, 7.218], [2.066, 4.023, 9.682], [3.461, 9.398, 6.187], [7.291, 10.358, 13.166], [7.291, 8.768, 8.729], [8.755, 1.414, 7.714], [7.364, 9.656, 16.354], [6.79, 2.41, 14.341], [7.689, 4.081, 10.356], [0.695, 1.416, 11.99], [2.313, 5.094, 12.346], [2.096, 7.242, 5.318], [6.136, 8.044, 7.839], [7.091, 1.838, 5.585], [1.963, 4.285, 13.728], [9.135, 4.276, 6.934], [0.604, 6.722, 5.805], [6.324, 7.329, 6.375], [3.176, 3.6, 8.569], [5.825, 9.812, 13.452], [7.856, 9.469, 11.882], [9.037, 4.524, 11.284], [7.843, 4.937, 8.952], [9.776, 2.42, 5.439], [7.438, 7.838, 10.017], [1.596, 8.329, 9.212], [1.421, 3.504, 6.604], [3.222, 7.095, 7.64], [0.816, 5.861, 12.122], [3.409, 7.758, 6.162], [8.639, 8.682, 7.77], [9.669, 5.62, 12.297], [4.869, 7.239, 5.654], [3.148, 9.124, 11.127], [10.0, 7.893, 5.54], [8.78, 8.806, 6.121], [1.567, 0.344, 9.802], [7.026, 10.352, 8.977], [6.278, 7.278, 12.374], [7.568, 7.863, 11.611], [4.539, 4.831, 14.834], [7.638, 2.478, 9.911], [5.224, 0.85, 6.993], [3.758, 9.966, 8.679], [5.257, 2.09, 14.728], [2.646, 3.989, 11.2], [0.204, 5.249, 5.184], [0.657, 6.54, 7.422], [2.568, 9.571, 9.729], [5.748, 2.313, 6.472], [9.543, 0.781, 10.068], [0.75, 7.83, 17.906], [5.979, 2.542, 19.827], [7.593, 2.589, 23.505], [10.029, 10.054, 17.471], [6.791, 5.894, 17.874], [1.286, 5.819, 17.958], [1.538, 9.695, 18.02], [5.826, 9.593, 19.746], [0.395, 6.154, 19.804], [2.343, 6.093, 23.498], [4.389, 7.836, 19.45], [10.035, 2.591, 23.447], [6.567, 6.286, 16.03], [7.595, 6.087, 23.5], [2.336, 9.592, 23.502], [9.988, 7.844, 21.491], [8.739, 7.84, 23.077], [4.298, 7.836, 14.774], [6.152, 9.588, 21.977], [8.877, 2.481, 19.599], [8.74, 0.838, 23.079], [7.211, 1.493, 13.049], [7.266, 4.335, 21.688], [1.097, 8.179, 14.317], [8.581, 10.145, 14.138], [3.487, 0.84, 23.078], [4.739, 0.838, 21.493], [7.268, 0.836, 21.691], [4.515, 6.404, 15.986], [4.739, 7.838, 21.49], [3.487, 7.841, 23.074], [3.489, 4.34, 23.079], [9.63, 0.664, 19.329], [3.337, 9.64, 19.018], [-0.067, 5.291, 16.414], [0.903, 6.093, 21.971], [9.025, 4.006, 15.484], [8.577, 9.471, 19.749], [6.153, 6.087, 21.976], [7.267, 7.84, 21.689], [4.739, 4.339, 21.494], [9.99, 0.84, 21.492], [0.608, 9.552, 19.888], [10.036, 6.092, 23.444], [9.887, 7.863, 19.438], [5.058, 1.517, 17.537], [3.282, 2.422, 19.69], [2.017, 7.844, 21.683], [2.018, 0.843, 21.686], [5.439, 7.838, 17.749], [6.152, 2.586, 21.978], [7.21, 9.173, 18.252], [0.9, 9.593, 21.972], [7.919, 0.71, 18.094], [4.46, 0.991, 19.374], [10.031, 9.593, 23.447], [0.904, 2.592, 21.974], [2.342, 2.592, 23.503], [7.874, 4.269, 17.46], [5.77, 6.16, 19.79], [8.186, 7.333, 18.396], [1.121, 1.233, 18.459], [4.778, 9.588, 23.445], [8.74, 4.337, 23.075], [4.784, 2.588, 23.451], [4.785, 6.092, 23.45], [7.588, 9.589, 23.51], [2.018, 4.342, 21.688], [7.188, 3.977, 14.17], [7.374, 2.564, 18.408], [9.99, 4.338, 21.489], [8.983, 0.405, 15.961], [1.046, 6.085, 14.762], [4.98, 4.669, 17.6], [8.986, 7.114, 11.999], [3.072, 6.37, 19.084], [9.544, 5.419, 13.913], [7.721, 2.066, 15.697], [4.228, 8.505, 12.784], [9.956, 2.793, 14.355], [4.914, 10.145, 15.67], [-0.099, 9.508, 12.438], [1.289, 2.107, 13.928], [4.201, 3.151, 16.19], [0.838, 2.916, 9.692], [10.022, 2.461, 16.902], [0.514, 0.188, 14.869], [1.645, 3.849, 18.169], [5.681, 5.291, 13.006], [2.508, 6.12, 16.373], [3.985, 4.388, 19.506]]}, "run_times": ["melt and quench of 2 cells with the learned potential PET-MAD, 64 runs (163 atoms): 2,283 to 5,986 s each on 4 vCPUs (AMD EPYC, Intel Xeon).", "r²SCAN relaxation in VASP, 127 runs (163 atoms): 1,312 to 5,011 s each on 16 vCPUs (AMD EPYC, Intel Xeon).", "HSE06 single point in VASP, 4 runs (163 atoms): 970 to 1,998 s each on 16 vCPUs (AMD EPYC)."]}